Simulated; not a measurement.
{"formula": "Mg4SiS6", "space_group": "Cc", "property": "dielectric response", "method": {"name": "r²SCAN perturbation theory, at 0 K", "program": "dft", "known_error": "In our tests against measurements, in r²SCAN, electronic permittivities of main-group and closed-shell compounds were typically 4% too high (65 crystals), and static ones under 20 were 4% off (85, mostly measured at room temperature)."}, "notes": ["The indices and the reflectance, at normal incidence, hold well below the gap and above the vibrations, and the polarisability is by Clausius and Mossotti's relation. A single permittivity is a mean over directions, and the single index and the reflectance follow from the mean electronic permittivity. The principal indices are listed lowest first, and the birefringence is their spread.", "Tensors have x along a and y in the plane of a and b, and a Born tensor is that of the atom at its site's listed position, with a row for each direction of the field. An element's sites are numbered in the structure's order.", "The listed frequencies are harmonic, at Γ and transverse, with each degenerate set given once. Stability away from Γ wasn't calculated.", "The static permittivity is for a cell that keeps its shape, so it leaves out any part from a piezoelectric strain.", "The remaining notes are on the crystal's structure and ground state.", "The gap in r²SCAN is typically 20 to 30% too narrow, by our tests."], "caution": "Some of these results are doubtful; see the notes after them.", "values": {"static_permittivity": 9.82, "electronic_permittivity": 4.22, "ionic_permittivity": 5.6, "refractive_index": 2.05, "principal_refractive_indices": [2.035, 2.063, 2.067], "birefringence": 0.031, "reflectance_below_the_gap": 0.119, "electronic_polarisability_Å3_per_formula_unit": 29.4, "static_permittivity_tensor": [[9.43, 0, 0.31], [0, 11.6, 0], [0.31, 0, 8.39]], "electronic_permittivity_tensor": [[4.18, 0, 0.06], [0, 4.25, 0], [0.06, 0, 4.23]], "born_charges_e": [{"site": "Mg1", "mean": 2.03, "tensor": [[1.97, 0.02, -0.24], [-0.04, 1.91, -0.06], [-0.17, -0.04, 2.21]]}, {"site": "Mg2", "mean": 2.14, "tensor": [[1.98, 0.09, 0.11], [0.07, 2.48, 0.05], [0.02, 0, 1.94]]}, {"site": "Mg3", "mean": 2.02, "tensor": [[2.19, 0.27, 0.01], [0.19, 1.78, 0.08], [-0.06, 0.02, 2.07]]}, {"site": "Mg4", "mean": 2.11, "tensor": [[2.08, 0.12, 0.26], [0.14, 2.11, 0.04], [0.27, -0.11, 2.16]]}, {"site": "Si", "mean": 2.57, "tensor": [[2.39, 0.13, 0.16], [0.06, 2.76, 0.06], [0.29, 0.16, 2.56]]}, {"site": "S1", "mean": -1.75, "tensor": [[-1.78, -0.34, 0.09], [-0.37, -2.06, 0.1], [0.12, 0.14, -1.4]]}, {"site": "S2", "mean": -1.79, "tensor": [[-1.29, -0.26, 0.06], [-0.22, -2.28, 0.19], [0.03, 0.17, -1.78]]}, {"site": "S3", "mean": -1.79, "tensor": [[-1.57, -0.11, -0.06], [-0.14, -1.52, 0.08], [-0.1, 0.11, -2.28]]}, {"site": "S4", "mean": -1.92, "tensor": [[-1.89, -0.07, -0.14], [-0.07, -2.0, -0.15], [-0.17, -0.11, -1.88]]}, {"site": "S5", "mean": -1.74, "tensor": [[-2.08, 0.28, -0.42], [0.24, -1.48, -0.2], [-0.41, -0.2, -1.66]]}, {"site": "S6", "mean": -1.89, "tensor": [[-2.0, -0.08, 0.17], [-0.08, -1.71, 0.05], [0.18, 0.08, -1.95]]}], "infrared_active_frequencies_cm-1": [53, 56, 64, 67, 77, 80, 91, 95, 113, 118, 128, 131, 136, 139, 141, 147, 151, 163, 166, 173, 179, 188, 198, 208, 217, 219, 227, 240, 241, 249, 259, 265, 273, 273, 279, 286, 291, 295, 302, 307, 312, 315, 320, 321, 331, 331, 336, 336, 339, 342, 348, 352, 356, 364, 376, 419, 427, 538, 540, 546, 569, 572, 575], "permittivity_that_each_adds": [0.82, 0.03, 0.68, 0.01, 0.15, 0.12, 0.05, 0.27, 0.06, 0.16, 0.0, 0.09, 0.01, 0.01, 0.0, 0.01, 0.0, 0.01, 0.01, 0.1, 0.01, 0.22, 0.07, 0.1, 0.17, 0.17, 0.01, 0.0, 0.2, 0.03, 0.02, 0.0, 0.12, 0.04, 0.09, 0.03, 0.06, 0.09, 0.01, 0.05, 0.12, 0.14, 0.03, 0.05, 0.21, 0.01, 0.0, 0.25, 0.13, 0.1, 0.04, 0.08, 0.05, 0.0, 0.0, 0.0, 0.0, 0.05, 0.05, 0.09, 0.0, 0.05, 0.05], "other_optical_frequencies_cm-1": [], "highest_polar_longitudinal_frequency_cm-1": 591}, "structure": {"cell": {"a": 12.115, "b": 6.878, "c": 12.183, "beta": 110.7}, "sites": [["Mg", "4a", 0, 0.0857, 0], ["Mg", "4a", 0.1338, 0.3139, 0.3487], ["Mg", "4a", 0.3211, 0.385, 0.6918], ["Mg", "4a", 0.3477, 0.1105, 0.0028], ["Si", "4a", 0.0698, 0.2233, 0.7528], ["S", "4a", 0.1182, 0.472, 0.6771], ["S", "4a", 0.1373, 0.032, 0.206], ["S", "4a", 0.1434, 0.2693, 0.9368], ["S", "4a", 0.3236, 0.2433, 0.5073], ["S", "4a", 0.3843, 0.2693, 0.1959], ["S", "4a", 0.4514, 0.277, 0.8871]], "relaxed_in": "r²SCAN", "starting_structure": "a calculated one from the Alexandria database"}, "ground_state": {"method": "r²SCAN", "program": "dft", "energy_above_hull_meV_per_atom": 44, "magnetic_order": "none"}, "notes_on_the_results": {"notes": ["The k-mesh may be coarse for the vibrations. It wasn't refined further, since a small error in their forces would change the static permittivity by under 4%.", "Of the 5.60 that the ions add to the mean permittivity, 0.82 comes from the vibration at 53 cm⁻¹ (kinetic energy 51% S and 47% Mg) and 0.68 from that at 64 cm⁻¹ (68% S and 31% Mg). The polar vibrations' mean frequency, weighted by what each adds and taken over inverse squares, is 95 cm⁻¹.", "The lowest optical vibration's kinetic energy is 51% S and 47% Mg, and the highest one's 65% Si and 34% S."]}, "run_times": {"this_property": ["r²SCAN DFPT Γ-point phonons, permittivity and Born charges with their ground state (22 atoms, 24 k-points, further k-points of its own for the field's response): 3.6 min on 4 vCPUs (AMD EPYC 9R45)."]}}